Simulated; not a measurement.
{"formula": "ZrNi9Zn2", "space_group": "R-3m", "property": "plasma frequency and Fermi velocity", "method": {"name": "r²SCAN", "program": "The DFT code and BoltzTraP2 26.3.1", "known_error": "In our tests on 28 metals, its plasma frequencies missed the measured ones by 13% in the median and were mostly too high, most of all in the magnets Fe and FeSn, at 1.7 and 2.6 times the measured."}, "notes": ["BoltzTraP2 interpolated the bands from 396 irreducible k-points. The sums over the Fermi surface are at 300 K, without spin–orbit coupling. The plasma frequency is Drude's, unscreened. All electrons are taken to have one mean free path λ, which isn't calculated. Correlations that make electrons heavier are left out.", "These are the figures of the magnetic order that is given, and can change much with that order."], "caution": "The crystal's structure or ground state is in some doubt; see the notes after the results.", "structure": {"cell": {"a": 4.685, "c": 22.972}, "sites": [["Zr", "3a", 0, 0, 0], ["Ni", "3b", 0, 0, 0.5], ["Ni", "6c", 0, 0, 0.3344], ["Ni", "18h", 0.1645, 0.8355, 0.248], ["Zn", "6c", 0, 0, 0.144]], "relaxed_in": "r²SCAN", "starting_structure": "a calculated one from the Alexandria database"}, "values": {"plasma_frequency_eV": 3.32, "rms_fermi_velocity_1e5_m_per_s": 2.49, "resistivity_times_mean_free_path_1e-16_ohm_m2": 13.5, "lowest_plasma_frequency_eV": 2.93, "highest_plasma_frequency_eV": 3.49, "resistivity_times_mean_free_path_along_best_axis_1e-16_ohm_m2": 13.0, "resistivity_times_mean_free_path_along_worst_axis_1e-16_ohm_m2": 14.6, "spin_polarisation_of_current_percent": 24}, "ground_state": {"method": "r²SCAN", "program": "dft", "energy_above_hull_meV_per_atom": 95, "magnetic_order": "ferromagnetic", "kind_of_order_is_decided_in_this_method": false}, "notes_on_the_results": {"notes": ["The plasma frequency is 3.49 eV in the ab plane and 2.93 along c, with a root mean square of 3.32.", "The resistivity times λ is 13.0 × 10⁻¹⁶ Ω m² in the ab plane and 14.6 along c, with a harmonic mean of 13.5.", "The mean plasma frequency is 2.61 eV for the majority spin and 2.05 eV for the minority spin, which add in squares. In these sums the two spins have 0.18 and 0.64 states per eV and atom, with root-mean-square velocities of 4.19 and 1.74 × 10⁵ m/s. With one relaxation time, the current's spin polarisation is 24%, in favour of the majority spin.", "The remaining notes are on the crystal's structure and ground state.", "Another structure of this formula, one from Alexandria in space group P4/mmm, lies 60 meV per atom below the crystal.", "The magnetic order is undecided, since the lowest states are too close to rank with confidence. DFT often gives a metal weak moments that the real one lacks, so this one's may not be real."]}, "run_times": {"this_property": ["r²SCAN single point with band energies, 5 runs (12 atoms, 784 k-points, spin-polarised): from 16 s (bands at 58 k-points) to 51 s (bands at 320 k-points) on 16 vCPUs (Intel Xeon), summing to 3.5 min.", "BoltzTraP2, band interpolation and Boltzmann transport, 3 runs (12 atoms): from 9 s (21 bands, 144 irreducible k-points) to 12 s (20 bands, 58 irreducible k-points) on 4 vCPUs (AMD EPYC), summing to 31 s.", "Together these used 57 vCPU-minutes."]}}